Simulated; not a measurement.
{"material": "amorphous SiO₂/largely crystalline HfO₂ with an oxide layer of 50% Al and 50% Ce, at 10.9×10¹⁴ cations/cm²", "family": "thinner and thicker dipole layers between amorphous silica and largely crystalline hafnia", "design": {"dopant": "Al", "codopant": "Ce", "share": 50, "cations": 12}, "added_cations_1e14_per_cm2": {"Al": 5.44, "Ce": 5.44}, "method": "Learned potentials made this structure. NEP89 quenched the two films, and PET-MAD relaxed them, and then, with every mass set to 25 u, melted the middle of the stack at 5000 K, held it at 3200 K for 4.5 ps, cooled it to 1400 K in 9 ps and then to 100 K, and relaxed it. r²SCAN at 500 eV (PAW, Γ point, dipole correction) then relaxed it for up to 12 steps, towards 0.12 eV/Å. Atoms tagged 0 stayed where the potentials put them, and those tagged 2 moved as one body. The undoped stacks' and crystalline oxides' values were calculated beforehand in the DFT code, with the same PAW files. A threshold shift is the vacuum step of a blank, which is the same stack with a layer of HfO₂, less this stack's. The blank's layer has as many cations as this one. What HSE06 adds to the blank is taken from a blank with eight. No cell was tested for whether bonds still join the silica to the hafnia.", "check_against_measurements": "At this dose the method failed its check. With La, Al and Y, mean shifts from the blank were 0.37 V off, where predicting no shift gives 0.29, though the three came out in the measured order. From the stack with no layer, which wasn't the check's zero, they were 0.20 V off. The measured values were interpolated or scaled from other doses, and the other elements and quantities are unchecked at this one. Measured with Al alone, in other stacks: +40 mV for each 10¹⁴/cm² (Suarez-Segovia et al., IEEE Electron Device Letters), and +0.12 V for 0.56 nm of its oxide (Zheng et al., IEEE Transactions on Electron Devices, 2022). No measured shift was compared for Ce.", "limits": "There is no silicon channel, gate metal or fixed charge, and the layer was put at the interface by hand. The potentials have no explicit long-range electrostatics. PET-MAD's energies favour large dipoles more than r²SCAN's do, so it probably exaggerates differences between layers. The slab's free faces can set its gap. The melt's height is fixed by an assumed volume for each oxide, which the added thickness mostly repeats.", "note": "This is one small glass. Its step scatters from glass to glass by 0.6 to 1.2 V, depending on the layer, so only the mean of many is a prediction. A state's shares are as the DFT code divides it among the atoms, and another division would give other shares.", "zero_of_the_shifts": "The blank only adds HfO₂ to HfO₂, which should shift nothing, yet its vacuum step lies 0.41 ± 0.05 V from that of the stack with no layer, for an unknown cause. So the zero of these shifts is unsure by about that much, and those from the blank were mostly more negative than the measured ones.", "threshold_shift_of_all_cells_V": {"mean": -0.475, "standard_error": 0.065, "cells": 122, "mean_from_the_stack_with_no_layer": -0.058}, "r2SCAN": {"vacuum_step_hafnia_less_silica_eV": 0.203, "slab_gap_eV": 1.492, "highest_filled_state_shares": {"Si": 0.0, "O": 0.81, "Hf": 0.02, "Al": 0.0, "Ce": 0.16}, "lowest_empty_state_shares": {"Si": 0.0, "O": 0.03, "Hf": 0.0, "Al": 0.0, "Ce": 0.97}, "threshold_shift_V": -1.706, "largest_force_left_eV_per_angstrom": 0.146, "dopants": {"Al": {"effective_coordination_number": 4.42, "oxygen_bond_angstrom": 1.807, "share_of_its_oxygens_on_Si": 0.23, "share_of_its_oxygens_on_Hf": 0.59}, "Ce": {"effective_coordination_number": 3.98, "oxygen_bond_angstrom": 2.145, "share_of_its_oxygens_on_Si": 0.36, "share_of_its_oxygens_on_Hf": 0.41}}, "Si_O_Si_bridges": 42, "oxygens_on_one_Si": 11, "O_O_bonds": 0}, "structure_from_the_learned_potentials": {"cell_angstrom": [10.5, 10.5, 30.0], "elements": "Si O O Si O O Si O O O O O O O O O O O Si Si O Si O O O O Si Si O O Si O O Si Si O Si O Si Si O O O O Si Si O O O O O O O Si Si O O O Si Si Si O O Si O O O Si O O O Si O O O O Hf O O O O Hf O O O O Hf O O O O O O Hf O Hf O O Hf O O O O Hf Hf Hf Hf Hf O Hf Hf Hf Hf O Hf Hf Hf O Hf O O O O Hf O Hf O O O O O O O O O O Hf O O Hf O Hf O O Al O Ce O O O Al O Ce O Ce O Ce Al O O Al O O O O O O Al O O O O Ce O Al Ce O", "tags": "001001101000110110010000100110111011001001111000011011011100100101110101111211211112112222121222212212221121211121221122111221112212122211222112111111111111111111111111111111111", "positions_angstrom": [[9.808, 4.388, 5.893], [6.827, 3.411, 7.687], [9.225, 1.641, 11.792], [0.954, 9.727, 6.341], [6.502, 7.398, 5.345], [4.841, 6.549, 9.721], [2.93, 4.448, 8.962], [2.878, 5.903, 8.249], [8.777, 7.848, 9.562], [0.759, 0.532, 5.355], [5.803, 4.938, 5.897], [9.678, 7.114, 7.349], [10.152, 6.596, 11.32], [2.922, 2.079, 11.422], [9.866, 4.404, 7.508], [3.29, 8.416, 9.21], [6.83, 6.919, 11.353], [4.779, 7.23, 7.182], [6.358, 0.833, 6.329], [9.792, 0.411, 10.857], [8.28, 4.0, 5.499], [10.03, 7.358, 5.785], [0.396, 3.266, 5.4], [7.738, 0.859, 7.227], [7.623, 3.32, 19.475], [0.888, 8.255, 5.659], [6.811, 3.658, 6.09], [10.01, 8.004, 10.641], [2.958, 9.973, 11.256], [4.859, 0.7, 7.045], [10.483, 3.415, 8.562], [3.014, 7.529, 11.927], [4.441, 5.005, 19.596], [3.263, 0.778, 7.479], [5.896, 3.48, 9.049], [5.208, 4.877, 11.891], [3.914, 7.117, 8.525], [10.159, 9.804, 7.363], [5.831, 5.818, 10.748], [6.037, 6.415, 6.54], [4.265, 3.652, 8.506], [0.766, 3.406, 11.841], [8.521, 7.12, 13.368], [2.765, 4.601, 10.557], [7.142, 7.653, 12.773], [0.844, 1.93, 6.205], [7.196, 6.24, 7.698], [6.655, 10.052, 5.348], [10.175, 5.834, 5.219], [0.828, 0.812, 10.459], [5.975, 2.349, 10.18], [2.39, 1.992, 6.768], [9.613, 9.423, 11.436], [2.45, 0.832, 10.528], [7.415, 8.677, 5.742], [0.61, 5.715, 13.718], [1.554, 3.566, 8.62], [3.096, 0.948, 9.06], [9.21, 0.554, 7.874], [8.287, 7.394, 8.117], [2.364, 3.582, 11.741], [6.299, 2.237, 5.484], [8.869, 8.301, 5.097], [2.55, 8.435, 10.703], [10.222, 1.77, 7.405], [8.837, 4.266, 12.29], [5.012, 6.167, 15.837], [6.008, 7.376, 15.495], [7.6, 8.695, 7.384], [9.006, 0.527, 9.437], [2.43, 9.941, 7.009], [9.728, 3.187, 11.519], [6.153, 7.867, 21.085], [9.753, 7.945, 20.9], [6.383, 5.35, 21.135], [6.208, 8.921, 24.891], [7.941, 6.892, 20.776], [2.699, 7.812, 21.02], [2.71, 8.924, 24.893], [9.682, 0.166, 21.27], [4.198, 0.09, 19.215], [1.035, 4.304, 16.939], [10.127, 6.045, 16.897], [4.454, 6.518, 22.889], [2.946, 3.993, 13.157], [7.825, 8.421, 19.313], [4.452, 2.52, 24.465], [9.706, 6.482, 24.85], [0.956, 9.243, 23.08], [2.706, 3.669, 24.903], [9.873, 3.362, 17.702], [6.204, 1.227, 24.836], [4.487, 8.071, 19.201], [2.706, 10.358, 23.36], [0.948, 1.272, 22.88], [6.208, 10.358, 23.363], [4.452, 1.268, 22.879], [2.089, 5.899, 16.191], [9.707, 10.362, 23.366], [9.708, 8.926, 24.898], [9.651, 5.417, 21.224], [4.457, 9.241, 23.074], [7.956, 1.271, 22.884], [4.458, 7.774, 24.47], [0.935, 1.387, 20.811], [7.955, 1.666, 20.813], [0.954, 2.52, 24.47], [4.409, 1.491, 20.702], [6.201, 3.669, 24.893], [0.941, 6.645, 20.748], [9.69, 9.374, 19.412], [9.466, 4.286, 19.397], [7.959, 7.774, 24.47], [8.357, 5.983, 18.934], [6.204, 5.109, 23.369], [2.705, 5.11, 23.375], [4.483, 6.695, 20.764], [2.596, 2.639, 20.554], [0.957, 7.776, 24.475], [9.704, 1.23, 24.84], [2.618, 5.328, 21.256], [2.679, 0.12, 21.255], [6.08, 2.636, 21.286], [9.706, 5.112, 23.376], [7.96, 6.52, 22.888], [4.333, 10.136, 16.837], [2.688, 3.697, 18.022], [8.318, 0.569, 19.158], [7.957, 3.994, 23.083], [7.96, 9.243, 23.078], [2.693, 9.194, 17.459], [2.706, 6.481, 24.846], [9.613, 8.574, 17.489], [2.702, 1.227, 24.831], [0.955, 3.996, 23.088], [6.209, 6.479, 24.84], [6.066, 9.362, 19.507], [7.366, 7.208, 16.314], [4.452, 3.992, 23.078], [7.954, 2.523, 24.47], [9.704, 3.671, 24.902], [2.648, 9.243, 19.565], [6.223, 0.154, 21.08], [0.952, 6.523, 22.892], [8.681, 6.997, 17.428], [0.936, 0.073, 19.299], [1.091, 7.766, 16.676], [6.614, 4.754, 9.795], [6.181, 10.256, 17.668], [4.994, 2.62, 19.094], [5.95, 3.934, 20.024], [4.076, 1.566, 16.699], [4.799, 9.741, 13.343], [9.615, 3.28, 9.854], [7.511, 1.853, 17.309], [6.048, 3.674, 17.043], [3.084, 2.19, 14.705], [5.561, 4.528, 15.591], [1.326, 2.928, 15.536], [1.015, 8.401, 10.145], [9.624, 5.891, 12.811], [6.755, 9.239, 12.608], [0.994, 5.042, 19.314], [5.066, 1.376, 13.211], [9.854, 2.676, 20.658], [7.754, 1.45, 15.56], [3.953, 3.82, 15.673], [2.71, 4.271, 19.742], [6.409, 3.956, 14.169], [1.972, 8.044, 14.737], [3.454, 10.463, 14.815], [5.976, 7.222, 13.837], [6.316, 3.062, 12.379], [5.304, 8.857, 15.542], [4.325, 3.141, 17.488], [2.566, 6.238, 13.977], [1.042, 7.93, 19.113]]}, "structure_after_r2SCAN": {"cell_angstrom": [10.5, 10.5, 30.0], "elements": "Si O O Si O O Si O O O O O O O O O O O Si Si O Si O O O O Si Si O O Si O O Si Si O Si O Si Si O O O O Si Si O O O O O O O Si Si O O O Si Si Si O O Si O O O Si O O O Si O O O O Hf O O O O Hf O O O O Hf O O O O O O Hf O Hf O O Hf O O O O Hf Hf Hf Hf Hf O Hf Hf Hf Hf O Hf Hf Hf O Hf O O O O Hf O Hf O O O O O O O O O O Hf O O Hf O Hf O O Al O Ce O O O Al O Ce O Ce O Ce Al O O Al O O O O O O Al O O O O Ce O Al Ce O", "tags": "001001101000110110010000100110111011001001111000011011011100100101110101111211211112112222121222212212221121211121221122111221112212122211222112111111111111111111111111111111111", "positions_angstrom": [[9.808, 4.388, 5.893], [6.827, 3.411, 7.687], [9.238, 1.588, 11.782], [0.954, 9.727, 6.341], [6.502, 7.398, 5.345], [4.831, 6.571, 9.74], [2.917, 4.449, 8.972], [2.878, 5.903, 8.249], [8.777, 7.711, 9.608], [0.759, 0.532, 5.355], [5.803, 4.938, 5.897], [9.678, 7.114, 7.349], [9.982, 6.663, 11.691], [2.826, 2.156, 11.254], [9.866, 4.404, 7.508], [3.234, 8.402, 9.205], [6.712, 6.756, 11.523], [4.779, 7.23, 7.182], [6.358, 0.833, 6.329], [9.758, 0.396, 10.808], [8.28, 4.0, 5.499], [10.03, 7.358, 5.785], [0.396, 3.266, 5.4], [7.738, 0.859, 7.227], [6.562, 2.769, 19.554], [0.888, 8.255, 5.659], [6.811, 3.658, 6.09], [9.943, 7.929, 10.766], [2.752, 10.004, 11.21], [4.859, 0.7, 7.045], [10.457, 3.411, 8.573], [3.138, 7.724, 11.994], [3.366, 4.437, 19.667], [3.263, 0.778, 7.479], [5.893, 3.46, 9.057], [5.026, 4.698, 11.765], [3.914, 7.117, 8.525], [10.159, 9.804, 7.363], [5.756, 5.721, 10.762], [6.037, 6.415, 6.54], [4.265, 3.652, 8.506], [0.617, 3.432, 11.762], [8.159, 6.93, 13.665], [2.638, 4.662, 10.554], [6.802, 7.448, 12.998], [0.844, 1.93, 6.205], [7.196, 6.24, 7.698], [6.655, 10.052, 5.348], [10.175, 5.834, 5.219], [0.752, 0.83, 10.269], [5.902, 2.296, 10.153], [2.39, 1.992, 6.768], [9.617, 9.425, 11.424], [2.364, 0.858, 10.442], [7.415, 8.677, 5.742], [0.031, 5.18, 14.021], [1.532, 3.554, 8.618], [3.134, 0.928, 9.046], [9.21, 0.554, 7.874], [8.287, 7.394, 8.117], [2.212, 3.606, 11.71], [6.299, 2.237, 5.484], [8.869, 8.301, 5.097], [2.508, 8.424, 10.704], [10.222, 1.77, 7.405], [8.607, 4.204, 12.218], [4.173, 5.664, 15.616], [5.188, 6.917, 15.488], [7.6, 8.695, 7.384], [8.92, 0.472, 9.42], [2.43, 9.941, 7.009], [9.558, 3.176, 11.487], [5.061, 7.316, 21.149], [8.682, 7.393, 20.989], [5.313, 4.8, 21.187], [5.121, 8.36, 24.963], [6.867, 6.334, 20.858], [1.62, 7.274, 21.102], [1.623, 8.363, 24.965], [8.591, -0.388, 21.33], [3.169, -0.464, 19.332], [0.004, 3.875, 17.036], [9.123, 5.575, 16.944], [3.368, 5.957, 22.96], [2.749, 3.809, 13.186], [6.757, 7.868, 19.402], [3.366, 1.96, 24.537], [8.619, 5.921, 24.922], [-0.13, 8.682, 23.152], [1.62, 3.108, 24.974], [8.912, 2.862, 17.772], [5.117, 0.667, 24.908], [3.382, 7.504, 19.27], [1.62, 9.797, 23.431], [-0.138, 0.712, 22.952], [5.122, 9.798, 23.435], [3.366, 0.707, 22.951], [1.2, 5.524, 16.581], [8.621, 9.802, 23.438], [8.621, 8.365, 24.969], [8.577, 4.857, 21.288], [3.371, 8.68, 23.146], [6.87, 0.711, 22.955], [3.371, 7.214, 24.541], [-0.13, 0.844, 20.894], [6.861, 1.122, 20.894], [-0.133, 1.96, 24.542], [3.339, 0.948, 20.787], [5.114, 3.108, 24.964], [-0.13, 6.105, 20.82], [8.607, 8.852, 19.551], [8.403, 3.705, 19.484], [6.872, 7.214, 24.542], [7.351, 5.435, 19.014], [5.118, 4.548, 23.44], [1.618, 4.549, 23.447], [3.39, 6.134, 20.833], [1.516, 2.091, 20.604], [-0.13, 7.216, 24.546], [8.618, 0.669, 24.912], [1.544, 4.778, 21.318], [1.592, -0.428, 21.322], [4.998, 2.096, 21.374], [8.62, 4.551, 23.448], [6.873, 5.96, 22.959], [3.285, 9.631, 16.785], [1.642, 3.166, 18.08], [7.184, 0.019, 19.228], [6.87, 3.434, 23.154], [6.874, 8.682, 23.149], [1.647, 8.794, 17.516], [1.62, 5.921, 24.918], [8.559, 8.098, 17.59], [1.616, 0.666, 24.902], [-0.131, 3.435, 23.16], [5.123, 5.918, 24.912], [4.966, 8.787, 19.6], [6.37, 6.704, 16.506], [3.365, 3.431, 23.149], [6.868, 1.962, 24.541], [8.617, 3.111, 24.974], [1.587, 8.719, 19.649], [5.153, -0.4, 21.157], [-0.134, 5.962, 22.964], [7.698, 6.489, 17.578], [-0.149, -0.456, 19.373], [0.032, 7.37, 16.762], [6.574, 4.762, 9.746], [5.074, 9.659, 17.712], [3.949, 2.057, 19.159], [4.888, 3.378, 20.095], [3.088, 1.106, 16.737], [4.267, 9.347, 13.368], [9.515, 3.252, 9.807], [6.311, 1.174, 17.357], [5.048, 3.19, 17.174], [2.175, 1.779, 14.741], [4.707, 3.985, 15.668], [0.451, 2.574, 15.529], [0.971, 8.164, 10.226], [9.255, 5.742, 12.982], [6.364, 9.016, 12.851], [-0.061, 4.515, 19.373], [4.387, 0.978, 13.14], [8.782, 2.111, 20.726], [6.291, 0.705, 15.584], [3.021, 3.425, 15.762], [1.628, 3.724, 19.81], [5.661, 3.494, 14.305], [1.177, 7.567, 14.932], [2.695, 10.117, 14.753], [5.547, 6.905, 13.896], [5.505, 2.708, 12.445], [4.294, 8.279, 15.542], [3.299, 2.674, 17.58], [1.958, 5.714, 14.527], [-0.017, 7.409, 19.182]]}, "run_times": ["melt and quench of 2 cells with the learned potential PET-MAD, 64 runs (177 atoms): 2,208 to 4,843 s each on 4 vCPUs (AMD EPYC, Intel Xeon).", "r²SCAN relaxation, 127 runs (177 atoms): 506 to 12,526 s each on 16 vCPUs (AMD EPYC, Intel Xeon).", "HSE06 single point, 4 runs (177 atoms): 598 to 713 s each on 16 vCPUs (AMD EPYC).", "r²SCAN relaxation, with no result as it passed its time limit: 21,604 s on 16 vCPUs (AMD EPYC)."]}